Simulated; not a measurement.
{"formula": "LaNiPdGa", "space_group": "P-3m1", "property": "plasma frequency and Fermi velocity", "method": {"name": "r²SCAN", "program": "The DFT code and BoltzTraP2 26.3.1", "known_error": "In our tests on 28 metals, its plasma frequencies missed the measured ones by 13% in the median and were mostly too high, most of all in the magnets Fe and FeSn, at 1.7 and 2.6 times the measured."}, "notes": ["BoltzTraP2 interpolated the bands from 1103 irreducible k-points. The sums over the Fermi surface are at 300 K, without spin–orbit coupling. The plasma frequency is Drude's, unscreened. All electrons are taken to have one mean free path λ, which isn't calculated. Correlations that make electrons heavier are left out."], "structure": {"cell": {"a": 4.302, "c": 9.733}, "sites": [["La", "2d", "1/3", "2/3", 0.2385], ["Ni", "2d", "1/3", "2/3", 0.9595], ["Pd", "2d", "1/3", "2/3", 0.5679], ["Ga", "1a", 0, 0, 0], ["Ga", "1b", 0, 0, 0.5]], "relaxed_in": "r²SCAN", "starting_structure": "a calculated one from the Open Quantum Materials Database"}, "values": {"plasma_frequency_eV": 4.54, "rms_fermi_velocity_1e5_m_per_s": 5.25, "resistivity_times_mean_free_path_1e-16_ohm_m2": 13.3, "lowest_plasma_frequency_eV": 3.33, "highest_plasma_frequency_eV": 5.04, "resistivity_times_mean_free_path_along_best_axis_1e-16_ohm_m2": 11.1, "resistivity_times_mean_free_path_along_worst_axis_1e-16_ohm_m2": 22.3}, "ground_state": {"method": "r²SCAN", "program": "dft", "energy_above_hull_meV_per_atom": 43, "magnetic_order": "none"}, "notes_on_the_results": {"notes": ["The plasma frequency is 5.04 eV in the ab plane and 3.33 along c, with a root mean square of 4.54. On their own k-mesh, these sums have 0.56 states per eV and atom at the Fermi level.", "The resistivity times λ is 11.1 × 10⁻¹⁶ Ω m² in the ab plane and 22.3 along c, with a harmonic mean of 13.3."]}, "run_times": {"this_property": ["r²SCAN single point with band energies (8 atoms, 324 k-points, bands at 68 k-points): 32 s on 4 vCPUs (Intel Xeon).", "r²SCAN single point with band energies, 6 runs (8 atoms, 324 k-points): from 6 s (bands at 165 k-points) to 27 s (bands at 320 k-points) on 16 vCPUs, summing to 84 s.", "BoltzTraP2, band interpolation and Boltzmann transport, 4 runs (8 atoms, 6 bands): from 6 s (68 irreducible k-points) to 11 s (1,103 irreducible k-points) on 4 vCPUs (AMD EPYC), summing to 30 s.", "Together these used 27 vCPU-minutes."]}}